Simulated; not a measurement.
{"formula": "Ba3P2", "space_group": "I-42d", "property": "surface energy and band edges", "of": {"face": "(0 0 1)", "termination": "2 Ba, with 2 P at 0.60 Å beneath it as cut"}, "method": {"name": "r²SCAN+rVV10 on a slab, with HSE06 for the band edges that are marked so", "program": "dft", "known_error": "In our tests on ten faces, ionisation energies were on average 0.4 eV off in HSE06 and 0.8 in r²SCAN, and up to 1.1 and 1.7 too low (MgO), and seven faces' affinities 0.3 and 0.4 eV off on average, and up to 0.9 and 1.2; the surface energy is untested."}, "notes": ["The cut breaks 12.6 Ba–P (3.21 to 3.50 Å) bonds per nm², for the two new faces together.", "The slab is bare and stoichiometric. A learned potential (PET-OMat) chose its cut and starting positions, from which r²SCAN+rVV10 relaxed it, with its middle held. A reconstruction may have been missed."], "caution": "The crystal's structure or ground state is in some doubt; see the notes after the results.", "structure": {"cell": {"a": 9.775, "c": 29.275}, "sites": [["Ba", "16e", 0.0633, 0.1862, 0.0653], ["Ba", "16e", 0.0692, 0.188, 0.3909], ["Ba", "16e", 0.0851, 0.1622, 0.7319], ["P", "8c", 0, 0, 0.1652], ["P", "8d", 0.3783, 0.25, 0.125], ["P", "16e", 0.138, 0.2399, 0.2885]], "relaxed_in": "r²SCAN+rVV10", "starting_structure": "a calculated one from the Materials Project", "slab": {"atoms": 80, "thickness_A": 29.3, "surface_cell": {"a": 9.77, "b": 9.77, "gamma": 90.0}}}, "values": {"surface_energy_J_per_m2": 0.61, "ionisation_energy_eV": 2.84, "electron_affinity_eV": 2.49, "ionisation_energy_hse06_eV": 2.97, "electron_affinity_hse06_eV": 2.3, "gap_at_face_eV": 0.35, "tensile_surface_stress_averaged_over_directions_N_per_m": 0.3, "outer_atoms_move_out_from_slab_middle_A": {"Ba": -0.19}}, "ground_state": {"method": "r²SCAN+rVV10", "program": "dft", "energy_above_hull_meV_per_atom": 0, "magnetic_order": "none"}, "notes_on_the_results": {"notes": ["The remaining notes are on the crystal's structure and ground state.", "Learned potentials relaxed some other structures of this formula and put them higher, and DFT didn't calculate them, so one may still be lower.", "In r²SCAN+rVV10, a gap as narrow as this crystal's is often half the real one, or less."]}, "run_times": {"this_property": ["The learned potential PET-OMat, first guess at the structure, which DFT may not use (40 atoms): 11 s on 4 vCPUs (AMD EPYC).", "The learned potential PET-OMat, screening and relaxations of candidate slabs, 3 runs (at most 128 atoms): from 54 s (1 face) to 6.4 min (12 faces) on 16 vCPUs (AMD EPYC), summing to 8.8 min.", "r²SCAN+rVV10 relaxation in a fixed cell, 10 runs (cell with vacuum): from 35 s (40 atoms, 9 k-points, 6 steps) to 14 min (120 atoms, 12 k-points, 11 steps) on 16 vCPUs, summing to 41 min.", "r²SCAN+rVV10 single point, 24 runs: from 10 s (40 atoms, 4 k-points, cell with vacuum) to 18 min (120 atoms, 24 k-points, cell with vacuum) on 16 vCPUs, summing to 98 min.", "r²SCAN+rVV10 single point with band energies, 6 runs: from 11 s (40 atoms, 16 k-points, bands at 1 k-point) to 14 min (120 atoms, 24 k-points, bands at 14 k-points, cell with vacuum) on 16 vCPUs (AMD EPYC), summing to 42 min.", "HSE06 single point (40 atoms, 9 k-points): 49 s on 32 vCPUs (Intel Xeon).", "HSE06 single point, 3 runs (cell with vacuum): from 72 s (40 atoms, 4 k-points) to 7.4 min (80 atoms, 4 k-points) on 16 vCPUs (AMD EPYC), summing to 12 min.", "Together these used 54 vCPU-hours.", "These runs were for 6 cuts of its faces together."]}}